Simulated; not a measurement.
{"formula": "MgGeTeO6", "space_group": "P-31c", "property": "lattice thermal conductivity", "of": {"temperature_K": 600}, "method": {"name": "the phonons' Boltzmann equation with three-phonon, four-phonon and isotope scattering, and wave-like tunnelling between branches, on forces from r²SCAN", "program": "The DFT code, phono3py 4.13 and FourPhonon 1.3, with our own scripts for the force constants", "known_error": "In our test of r²SCAN near 300 K on 44 crystals that are bonded in three dimensions, it lay typically 13% above single crystals' measured values and 50% above polycrystals', and one in ten was off by a factor of 2."}, "notes": ["The crystal is taken as perfectly ordered, and any mixing of its elements on one kind of site, as in a solid solution, would usually lower the conductivity, and greatly if their masses differ widely.", "The conductivity is a mean over directions, for the perfect lattice as it is at 0 K, whether or not that survives to this temperature.", "The force constants were fitted to the forces in 78 randomly displaced supercells, with Born charges found by perturbation theory with r²SCAN.", "The strongest bonds set the cubic forces' share, which says little of a loosely held atom.", "The carriers' medians are weighted by the heat that each mode carries, and that of the free path needn't be the product of the other two. These medians follow whichever modes still carry the heat, so more scattering can raise them.", "The carriers' speed along a direction is only its part that way, and the figures that name no direction are of the mean.", "Branches are counted from the lowest at each wavevector.", "The phonons' mesh has 405 wavevectors, and a listed mode's share of the heat is that of all its equivalent wavevectors together. The modes nearest Γ also stand for the longer waves that the mesh misses, so their shares, and those of the lowest frequencies, depend on the mesh.", "Tunnelling between branches is in the conductivity, and is left out of the shares of the heat and of the medians.", "Wavevectors q are in the reciprocal axes of the conventional cell.", "The values leave out spin–orbit coupling.", "The remaining notes are on the crystal's structure and ground state.", "The gap in r²SCAN is typically 20 to 30% too narrow, by our tests."], "values": {"conductivity_W_per_m_K": 5.6, "conductivity_by_axis_W_per_m_K": {"a": 6.8, "b": 6.8, "c": 3.1}, "isotopically_pure_conductivity_W_per_m_K": 5.6, "conductivity_in_100_nm_grains_W_per_m_K": 4.5, "conductivity_by_axis_within_one_100_nm_grain_W_per_m_K": {"a": 5.4, "b": 5.4, "c": 2.6}, "frequency_below_which_heat_is_carried_in_100_nm_grains_cm-1": {"50%": 113, "90%": 302}, "percent_of_heat_by_the_lowest_three_branches_in_100_nm_grains": 47, "lattice_thermal_diffusivity_mm2_per_s": 1.6, "isochoric_heat_capacity_MJ_per_m3_K": 3.46, "heat_carriers": {"median_free_path_nm": 18, "median_speed_km_per_s": 3.6, "median_lifetime_ps": 4.2, "percent_of_heat_capacity_that_carries_half_the_heat": 1.1}, "heat_carriers_along_the_best_direction": {"median_speed_km_per_s": 3.1, "median_lifetime_ps": 4.1, "percent_of_heat_capacity_that_carries_half_the_heat": 0.66}, "heat_carriers_along_the_worst_direction": {"median_speed_km_per_s": 2.1, "median_lifetime_ps": 5.5, "percent_of_heat_capacity_that_carries_half_the_heat": 0.52}, "frequency_below_which_heat_is_carried_cm-1": {"50%": 98, "90%": 274}, "percent_of_heat_by_frequency_cm-1": {"0 to 50": 12, "50 to 100": 39, "100 to 150": 24, "150 to 200": 11, "200 to 250": 1, "250 to 300": 3, "300 to 350": 2, "350 to 400": 2, "over 400": 4}, "percent_of_heat_by_branch": {"1": 14, "2": 21, "3": 19, "4": 7, "5": 13, "6": 3, "7 to 54": 23}, "modes_that_carry_the_most_heat": [{"branch": 3, "at": "q = (1/9, 0, 0)", "equivalent_wavevectors": 6, "frequency_cm-1": 67, "speed_km_per_s": 7.6, "lifetime_ps": 13, "percent_of_heat": 8.8}, {"branch": 3, "at": "q = (1/9, 0, 1/5)", "equivalent_wavevectors": 12, "frequency_cm-1": 74, "speed_km_per_s": 6.8, "lifetime_ps": 5.6, "percent_of_heat": 5.0}, {"branch": 2, "at": "q = (1/9, 0, 0)", "equivalent_wavevectors": 6, "frequency_cm-1": 36, "speed_km_per_s": 4.1, "lifetime_ps": 20, "percent_of_heat": 4.0}, {"branch": 2, "at": "q = (1/9, 0, 2/5)", "equivalent_wavevectors": 12, "frequency_cm-1": 65, "speed_km_per_s": 3.6, "lifetime_ps": 14, "percent_of_heat": 2.9}, {"branch": 1, "at": "q = (1/9, 0, 1/5)", "equivalent_wavevectors": 12, "frequency_cm-1": 43, "speed_km_per_s": 3.8, "lifetime_ps": 9.3, "percent_of_heat": 2.6}, {"branch": 5, "at": "q = (2/9, 0, 1/5)", "equivalent_wavevectors": 12, "frequency_cm-1": 131, "speed_km_per_s": 6.4, "lifetime_ps": 4.2, "percent_of_heat": 2.6}, {"branch": 2, "at": "q = (1/9, 0, 1/5)", "equivalent_wavevectors": 12, "frequency_cm-1": 43, "speed_km_per_s": 3.7, "lifetime_ps": 9.2, "percent_of_heat": 2.5}, {"branch": 5, "at": "q = (1/9, 1/9, 1/5)", "equivalent_wavevectors": 6, "frequency_cm-1": 116, "speed_km_per_s": 6.5, "lifetime_ps": 6.2, "percent_of_heat": 2.1}], "heat_capacity_weighted_anharmonic_linewidth_percent_of_frequency": 2.7, "cubic_forces_at_classical_thermal_displacements_percent_of_harmonic": 16, "four_phonon_percent_of_heat_carrying_phonons_scattering": 7, "tunnelling_percent_of_conductivity": 10}, "structure": {"cell": {"a": 4.969, "c": 9.096}, "sites": [["Mg", "2b", 0, 0, 0], ["Ge", "2c", "1/3", "2/3", 0.25], ["Te", "2d", "2/3", "1/3", 0.25], ["O", "12i", 0.0045, 0.359, 0.1354]], "relaxed_in": "r²SCAN", "starting_structure": "a calculated one from the Alexandria database"}, "ground_state": {"method": "r²SCAN", "program": "dft", "energy_above_hull_meV_per_atom": 0, "magnetic_order": "none"}, "notes_on_the_results": {"notes": ["The conductivity would be 7% higher without four-phonon scattering, and 1% lower in the relaxation-time approximation.", "Our own correction for the longest sound waves, which phono3py's mesh samples poorly, gives 11% of the conductivity.", "The grains' walls are taken to scatter every phonon. The conductivity in grains includes 0.53 W/(m K) of tunnelling, which was calculated again with the walls' scattering added to the modes' widths. The values by axis within one grain include tunnelling.", "Tunnelling isn't calculated again for the mean values without four-phonon scattering and with one isotope of each element, but is held at 0.53 W/(m K).", "By the fitted force constants, the lowest optical mode at Γ is 84 cm⁻¹, moving the atoms mostly perpendicular to c, with 45% of its kinetic energy on Te, 29% on O and 26% on Ge; and the lowest mode of the waves that double the cell, at A, is 57 cm⁻¹, moving the atoms mostly perpendicular to c, with 42% of its kinetic energy on Te, 29% on O and 24% on Ge. A mode can be low because its atoms are heavy, so these shares needn't show which atom is held most loosely.", "A separate calculation of its harmonic spectrum, by frozen waves, found no imaginary mode at its own wavevectors."]}, "run_times": {"this_property": ["Drawing of randomly displaced supercells: 3 s on 4 vCPUs (AMD EPYC).", "r²SCAN single point, 66 runs: from 9 s (72 atoms, 6 k-points) to 20 s (90 atoms, 2×2×2 k-mesh) on 16 vCPUs, summing to 14 min.", "r²SCAN single point, 16 runs (54 atoms): from 22 s (6 k-points) to 32 s (2×2×2 k-mesh) on 4 vCPUs (AMD EPYC), summing to 7.4 min.", "r²SCAN DFPT permittivity and Born charges with their ground state (18 atoms, 75 k-points, further k-points of its own for the field's response): 13 s on 16 vCPUs (AMD EPYC).", "phono3py and FourPhonon, phonon Boltzmann transport with three-phonon scattering and randomly sampled four-phonon processes, after a fit of force constants to given forces (18 atoms, 405 three-phonon q-points): 5.1 min on 16 vCPUs (AMD EPYC).", "Together these used 5.7 vCPU-hours."]}}